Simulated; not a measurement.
{"material": "HfO2 with Ba on 3.12% of the cation sites and compensating vacancies on 1.56% of the O sites, as a (001) film at 0% biaxial strain", "series": ["Fluorite oxides with 1 Ba on cation sites and 1 anion vacancy, in a cell of 32 formula units, as a (001) film at 0% strain: the host changes", "HfO2 with 1 X on cation sites and 1 anion vacancy, in a cell of 32 formula units, as a (001) film at 0% strain: the element X changes", "HfO2 with n Ba on cation sites and n anion vacancies, in a cell of 32 formula units, as a (001) film at 0% strain: the number n changes", "HfO2 with 1 Ba on cation sites and 1 anion vacancy, in a cell of 32 formula units, as a (001) film: the strain changes"], "method": "Plane-wave PAW DFT in our DFT code, with static nuclei, in a neutral periodic cell of 32 formula units, Hf31BaO63. Structures were searched with the learned potential PET-MAD, which also proposed the steps, and relaxed on r²SCAN+rVV10's forces at the k-point (¼, ¼, ¼). Values in r²SCAN, PBEsol and LDA are each relaxed again in that functional, on its own lattice, and HSE06's are single points on the r²SCAN+rVV10 structures. Energies, gaps and charges are taken on four k-points that include Γ, after a search for lower electronic states, which also tries spin in the main method, and in the others if the gap is narrow. A gap is between the last filled and the first empty level there, a defect's included. The smooth cutoff is centred at 570 eV, or 510 eV in HSE06. The film is a bulk cell with no surfaces, whose plane is held at this strain from the same composition's stress-free polar phase (positive is tensile). It can stretch and shear out of that plane. The polar phase's long axis is a, its polar and spacer layers alternate along b, and its polar axis is c. Space groups are those of the pure oxides. The starting state was tested for a plateau by relaxing its atoms further, towards 0.001 eV/Å, and then its cell if they moved, and any fall of over 0.5 meV per formula unit was kept. The reversed states and any minimum on a route weren't tested so. The cations are in one fixed quasi-random arrangement. Coordinations are Hoppe's effective ones, with their weighted bond lengths. The dopants' and vacancies' sites aren't searched again in the reversed state, so it can differ in energy. Uniform reversal is a climbing elastic band on which the rows of anions along c are held in step, as is the ions' net shift along a and b. The atoms are otherwise free. A barrier is its top over the starting state. That top wasn't tested for a second unstable direction, so a lower way may lie beside it. The polarisation is half the charge that a reversal moves along c, by Berry phases. Those phases, and the images' and the reversed state's energies, are at (¼, ¼, ¼). The steepest slope is the field along c at which the band's own path would run downhill throughout. Nothing is relaxed in a field, so it only estimates the intrinsic coercive field. Real films switch by nuclei and moving walls, at lower fields. The free path holds no atoms, and its barrier depends on the cell's size. It was searched with PET-MAD, on which its way between the saddles rests. The other methods have only the saddle that is highest in the main one.", "known_errors": ["The checks against measurements give mean differences, for r²SCAN+rVV10 unless another method is named. Our marks were set beforehand. A value's is in brackets, and changes between compositions or stresses have to be within 50% of their size, with 80% going the right way.", "The polarisation by the tetragonal route, against spontaneous ones inferred from Y-doped HfO2 films: 12% off on 3 values (mark 20%). This met our marks.", "That polarisation, against √3 times the remanent one of (111) HfO2 films with Ce, Y or Zr: 2.1 times as large on 5 values (mark 20%); the changes are 46% off; 2 of 2 go the right way. This missed our marks. A remanent value counts only the part of a film that is polar and switches.", "The steepest slope of a uniform reversal's energy against its polarisation, on the route where it's least, against the coercive fields along c of (111) HfO2 films with Ce, Y or Zr: 7.7 times as large on 5 values (mark 50%). This missed our marks. Films switch by nuclei and moving walls.", "Barriers have no measured values. Other dopants weren't checked, nor the effects of vacancies or strain.", "VASP's r²SCAN+rVV10 differs by 4% on 22 barriers (of 74 meV per formula unit on average).", "In undoped crystals, on 24 barriers (of 106 meV per formula unit on average), the differences from the RPA are 5% for r²SCAN+rVV10, 7% for r²SCAN, 5% for PBEsol, 9% for LDA and 12% for HSE06.", "The free path is searched twice, the second time harder, and the lower sound one is kept. ", "Our DFT code warns that the Berry phases' mesh is coarse, but 2×2×4 k-points changed 15 polarisations by 0.3% at most.", "Another quasi-random arrangement of the dopants changed 48 uniform barriers by 11% on average, and 37 meV per formula unit at most."], "starting_state": {"r²SCAN+rVV10": {"a_b_c_A": [5.253, 5.019, 5.071], "angles_deg": [90.1, 90.1, 90.0], "volume_per_cation_site_A3": 33.42, "by_element": {"Ba": {"coordination": 6.9, "bond_A": 2.589, "bader_charge_e": 1.52}, "Hf": {"coordination": 6.7, "bond_A": 2.129, "bader_charge_e": 2.73}, "O": {"coordination": 3.3, "bond_A": 2.129, "bader_charge_e": -1.36}}, "mean_anion_shifts_from_fluorite_A": {"tetragonal_along_a": 0.351, "polar_along_c": 0.289, "antipolar_along_c": 0.29}, "mean_stress_in_the_plane_GPa": 0.0}, "gap_eV": {"r²SCAN+rVV10": 4.5, "HSE06": 5.58}}, "uniform_reversal": {"by the tetragonal structure": {"motion": "The threefold oxygens go back through their fluorite sites, and the same layers end polar.", "barrier_meV_per_formula_unit": {"r²SCAN+rVV10": 78.7, "r²SCAN": 73.4, "PBEsol": 69.9, "LDA": 72.8, "HSE06": 70.5}, "polarisation_uC_per_cm2": {"r²SCAN+rVV10": 48.6, "r²SCAN": 46.7, "PBEsol": 48.9, "LDA": 50.6}, "steepest_slope_as_a_field_there_and_back_MV_per_cm": {"r²SCAN+rVV10": [16.7, 7.5], "r²SCAN": [15.8, 7.9], "PBEsol": [15.8, 7.5], "LDA": [16.1, 8.2]}, "reversed_state's_energy_meV_per_formula_unit": {"r²SCAN+rVV10": 53.9, "r²SCAN": 50.3, "PBEsol": 46.5, "LDA": 49.8}, "r²SCAN+rVV10": {"tetragonal_minimum": "a distorted one, in which only 37% of the Hf and Zr that could have eight bonds keep them", "anions'_mean_travel_against_the_cations_A": 0.527, "effective_charge_of_an_anion_over_that_travel_e": -1.95, "images": {"charge_switched_uC_per_cm2": [0.0, 7.4, 16.6, 27.8, 39.1, 57.7, 63.0, 68.7, 73.3, 82.9, 90.7, 97.1], "energy_meV_per_formula_unit": [0.0, 14.8, 46.4, 72.6, 78.6, 72.0, 61.8, 67.0, 74.5, 76.6, 71.2, 59.7, 53.9], "largest_force_left_eV_per_A": 0.04}}, "top": {"r²SCAN+rVV10": {"a_b_c_A": [5.253, 5.019, 5.097], "angles_deg": [90.8, 88.7, 90.0], "volume_per_cation_site_A3": 33.59, "by_element": {"Ba": {"coordination": 7.1, "bond_A": 2.585, "bader_charge_e": 1.53}, "Hf": {"coordination": 6.3, "bond_A": 2.117, "bader_charge_e": 2.73}, "O": {"coordination": 3.2, "bond_A": 2.12, "bader_charge_e": -1.37}}, "mean_anion_shifts_from_fluorite_A": {"tetragonal_along_a": 0.309, "polar_along_c": 0.074, "antipolar_along_c": 0.085}, "mean_stress_in_the_plane_GPa": -1.7}, "gap_eV": {"r²SCAN+rVV10": 4.87, "HSE06": 5.99}}}, "with the layers changing roles": {"motion": "The spacer layers turn polar as the polar ones turn into spacers. Halfway is the Pbcn structure, or the tetragonal one where the antipolar shift vanishes.", "barrier_meV_per_formula_unit": {"r²SCAN+rVV10": 64.4, "PBEsol": 51.5, "LDA": 65.9, "HSE06": 47.4}, "polarisation_uC_per_cm2": {"r²SCAN+rVV10": 49.3, "r²SCAN": 47.2, "PBEsol": 49.5, "LDA": 52.2}, "steepest_slope_as_a_field_there_and_back_MV_per_cm": {"r²SCAN+rVV10": [19.0, 13.4], "r²SCAN": [16.7, 10.6], "PBEsol": [16.5, 11.4], "LDA": [20.4, 14.2]}, "reversed_state's_energy_meV_per_formula_unit": {"r²SCAN+rVV10": 30.5, "r²SCAN": 27.4, "PBEsol": 27.6, "LDA": 31.4}, "antipolar_shift_near_halfway_A": {"r²SCAN+rVV10": 0.24, "r²SCAN": 0.25, "PBEsol": 0.24, "LDA": 0.23}, "r²SCAN+rVV10": {"anions'_mean_travel_against_the_cations_A": 0.537, "effective_charge_of_an_anion_over_that_travel_e": -1.95, "images": {"charge_switched_uC_per_cm2": [0.0, 5.8, 15.5, 23.8, 34.7, 40.1, 45.9, 52.6, 59.3, 69.2, 75.5, 82.3, 87.1, 93.5, 98.6], "energy_meV_per_formula_unit": [0.0, 12.2, 45.0, 39.2, 54.3, 50.1, 43.4, 40.9, 57.9, 64.4, 59.6, 48.1, 53.1, 41.1, 30.5], "largest_force_left_eV_per_A": 0.07}}, "top": {"r²SCAN+rVV10": {"a_b_c_A": [5.253, 5.019, 5.162], "angles_deg": [90.4, 84.6, 90.0], "volume_per_cation_site_A3": 33.87, "by_element": {"Ba": {"coordination": 6.2, "bond_A": 2.54, "bader_charge_e": 1.53}, "Hf": {"coordination": 6.4, "bond_A": 2.107, "bader_charge_e": 2.72}, "O": {"coordination": 3.3, "bond_A": 2.111, "bader_charge_e": -1.36}}, "mean_anion_shifts_from_fluorite_A": {"tetragonal_along_a": 0.374, "polar_along_c": -0.08, "antipolar_along_c": 0.258}, "mean_stress_in_the_plane_GPa": -5.8}, "gap_eV": {"r²SCAN+rVV10": 4.35, "HSE06": 5.43}}}, "across the cation planes": {"motion": "The threefold oxygens go on through a plane of cations, by the Pbcm structure. That moves charge the opposite way to the other two routes.", "barrier_meV_per_formula_unit": {"r²SCAN+rVV10": 160.2, "r²SCAN": 172.1, "PBEsol": 160.2, "LDA": 156.7, "HSE06": 185.9}, "polarisation_uC_per_cm2": {"r²SCAN+rVV10": 64.9, "r²SCAN": 66.3, "PBEsol": 64.9, "LDA": 64.5}, "steepest_slope_as_a_field_there_and_back_MV_per_cm": {"r²SCAN+rVV10": [20.0, 18.4], "r²SCAN": [20.6, 19.1], "PBEsol": [20.4, 18.8], "LDA": [21.4, 19.7]}, "reversed_state's_energy_meV_per_formula_unit": {"r²SCAN+rVV10": -0.1, "r²SCAN": -0.1, "PBEsol": -0.1, "LDA": -0.1}, "r²SCAN+rVV10": {"anions'_mean_travel_against_the_cations_A": 0.67, "effective_charge_of_an_anion_over_that_travel_e": -2.05, "images": {"charge_switched_uC_per_cm2": [0.0, 7.7, 17.8, 30.0, 45.3, 63.7, 81.3, 97.3, 111.0, 121.9, 129.7], "energy_meV_per_formula_unit": [0.0, 10.6, 45.7, 95.5, 140.8, 159.8, 142.7, 97.9, 46.3, 10.7, -0.1], "largest_force_left_eV_per_A": 0.08}}, "top": {"r²SCAN+rVV10": {"a_b_c_A": [5.253, 5.019, 4.976], "angles_deg": [91.0, 90.0, 90.0], "volume_per_cation_site_A3": 32.79, "by_element": {"Ba": {"coordination": 7.4, "bond_A": 2.618, "bader_charge_e": 1.52}, "Hf": {"coordination": 6.2, "bond_A": 2.116, "bader_charge_e": 2.71}, "O": {"coordination": 3.1, "bond_A": 2.107, "bader_charge_e": -1.36}}, "mean_anion_shifts_from_fluorite_A": {"tetragonal_along_a": 0.36, "polar_along_c": 0.607, "antipolar_along_c": 0.605}, "mean_stress_in_the_plane_GPa": 0.8}, "gap_eV": {"r²SCAN+rVV10": 4.06, "HSE06": 5.11}}}}, "easiest_uniform_route": {"r²SCAN+rVV10": "with the layers changing roles", "PBEsol": "with the layers changing roles", "LDA": "with the layers changing roles", "HSE06": "with the layers changing roles"}, "lowest_free_path_found": {"search": "PET-MAD relaxed 14 paths, towards 3 reversed states. The one that was kept, by its r²SCAN+rVV10 top, began as the route across the cation planes, taken by single rows of oxygen. It has 7 high summits in PET-MAD, of which r²SCAN+rVV10 refined 1.", "barrier_meV_per_formula_unit": {"r²SCAN+rVV10": 36.6, "r²SCAN": 37.5, "PBEsol": 34.5, "LDA": 35.8, "HSE06": 39.0}, "PET-MAD": {"deepest_well_on_the_way_under_both_polar_states_meV_per_formula_unit": 35}, "r²SCAN+rVV10": {"barrier_eV_per_cell": 1.17, "barrier_over_the_lowest_uniform_one": 0.57, "rows_of_oxygen_at_the_top": {"under a fifth of the way": 7, "on their way": 1, "over four fifths of the way": 0}}, "top": {"r²SCAN+rVV10": {"a_b_c_A": [5.253, 5.019, 5.077], "angles_deg": [88.7, 90.1, 90.0], "volume_per_cation_site_A3": 33.45, "by_element": {"Ba": {"coordination": 6.9, "bond_A": 2.593, "bader_charge_e": 1.53}, "Hf": {"coordination": 6.6, "bond_A": 2.127, "bader_charge_e": 2.72}, "O": {"coordination": 3.3, "bond_A": 2.126, "bader_charge_e": -1.36}}, "mean_anion_shifts_from_fluorite_A": {"tetragonal_along_a": 0.344, "polar_along_c": 0.364, "antipolar_along_c": 0.369}, "mean_stress_in_the_plane_GPa": 0.7}, "gap_eV": {"r²SCAN+rVV10": 4.47, "HSE06": 5.54}}}, "changes": {"from": "HfO2 with Ba on 3.12% of the cation sites and compensating vacancies on 1.56% of the O sites, stress-free", "the barrier to uniform reversal by the tetragonal structure, in meV per formula unit": {"r²SCAN+rVV10": -6.9, "r²SCAN": -8.2, "PBEsol": -7.5, "LDA": -5.5, "HSE06": -4.6, "methods_agree_on_the_sign": "yes"}, "the barrier to uniform reversal with the layers changing roles, in meV per formula unit": {"HSE06": -12.0, "methods_agree_on_the_sign": "yes among these, but there is no value in LDA", "note": "The other case's record lists a doubt on this."}, "the barrier to uniform reversal across the cation planes, in meV per formula unit": {"r²SCAN+rVV10": 2.1, "r²SCAN": 2.4, "PBEsol": 2.4, "LDA": 2.4, "HSE06": 0.7, "methods_agree_on_the_sign": "too close to tell"}, "the barrier on the lowest free path found, in meV per formula unit": {"r²SCAN+rVV10": -18.8, "r²SCAN": -21.8, "PBEsol": -19.7, "LDA": -18.0, "methods_agree_on_the_sign": "yes"}, "the polarisation that reverses by the tetragonal structure, in μC/cm²": {"r²SCAN+rVV10": 0.0, "r²SCAN": 0.0, "PBEsol": -0.1, "LDA": -0.7, "methods_agree_on_the_sign": "too close to tell"}, "the polarisation that reverses across the cation planes, in μC/cm²": {"r²SCAN+rVV10": 0.1, "r²SCAN": 0.0, "PBEsol": 0.0, "LDA": 0.1, "methods_agree_on_the_sign": "too close to tell"}}, "r²SCAN+rVV10_structure_at_the_top_with_the_layers_changing_roles": {"cell_A": [[10.506, 0.0, 0.0], [0.0, 10.038, 0.0], [0.968, -0.068, 10.278]], "fractional_positions": {"Ba": "0.9830 0.9668 0.9841", "Hf": "0.0262 0.9918 0.5419; 0.9815 0.2266 0.2566; 0.9797 0.2685 0.7796; 0.0090 0.4914 0.0413; 0.0314 0.4798 0.5222; 0.9768 0.7520 0.2749; 0.0008 0.7204 0.7412; 0.2186 0.0026 0.2675; 0.2487 0.0250 0.7557; 0.2535 0.2619 0.0400; 0.2816 0.2662 0.5242; 0.2320 0.5229 0.2589; 0.2334 0.4945 0.7863; 0.2689 0.7706 0.0247; 0.2742 0.7671 0.5370; 0.5183 0.9894 0.0247; 0.5238 0.9878 0.5360; 0.4800 0.2300 0.2578; 0.4821 0.2600 0.7831; 0.5036 0.4855 0.0385; 0.5275 0.4840 0.5308; 0.4758 0.7444 0.2717; 0.4937 0.7307 0.7589; 0.7248 0.0132 0.2670; 0.7397 0.0243 0.7595; 0.7572 0.2696 0.0403; 0.7799 0.2681 0.5294; 0.7323 0.5193 0.2687; 0.7336 0.5016 0.7875; 0.7492 0.7551 0.0409; 0.7715 0.7690 0.5386", "O": "0.1376 0.1264 0.1341; 0.0602 0.0972 0.3722; 0.1838 0.1017 0.5887; 0.0805 0.1162 0.8236; 0.1061 0.3755 0.1692; 0.1946 0.4019 0.4186; 0.1216 0.3605 0.6580; 0.1311 0.3631 0.9153; 0.1507 0.6144 0.1073; 0.0664 0.6044 0.3627; 0.1588 0.6145 0.6360; 0.0699 0.6045 0.8765; 0.1134 0.8578 0.1656; 0.1691 0.8790 0.4191; 0.1227 0.8670 0.6676; 0.2009 0.8944 0.9027; 0.3987 0.1403 0.1012; 0.3146 0.1515 0.3532; 0.4157 0.1421 0.6321; 0.3191 0.1616 0.8718; 0.3574 0.3809 0.1643; 0.4442 0.3524 0.4183; 0.3695 0.3923 0.6611; 0.3832 0.3975 0.9122; 0.3901 0.6330 0.1310; 0.3157 0.6520 0.3730; 0.4172 0.6409 0.6074; 0.3236 0.6479 0.8607; 0.3598 0.8912 0.1557; 0.4199 0.8733 0.4156; 0.3765 0.8847 0.6620; 0.4482 0.8496 0.9170; 0.6351 0.1250 0.1288; 0.5624 0.1007 0.3702; 0.6692 0.1132 0.6048; 0.5684 0.1013 0.8573; 0.6077 0.3744 0.1654; 0.6916 0.4015 0.4227; 0.6208 0.3670 0.6652; 0.6325 0.3630 0.9129; 0.6380 0.6153 0.1225; 0.5663 0.6057 0.3671; 0.6614 0.6175 0.6367; 0.5777 0.6061 0.8817; 0.6017 0.8681 0.1575; 0.6721 0.8840 0.4175; 0.6236 0.8710 0.6679; 0.7122 0.9135 0.9288; 0.8782 0.1395 0.1194; 0.8137 0.1518 0.3621; 0.9140 0.1462 0.6230; 0.8212 0.1638 0.8673; 0.8590 0.3849 0.1674; 0.9420 0.3509 0.4181; 0.8692 0.3978 0.6618; 0.8788 0.4052 0.9163; 0.8898 0.6360 0.1267; 0.8144 0.6527 0.3752; 0.9187 0.6395 0.5998; 0.8286 0.6716 0.8638; 0.8400 0.8682 0.1769; 0.9210 0.8707 0.4295; 0.8770 0.8853 0.6836"}}, "run_times": ["tighter r²SCAN+rVV10 relaxations of the phases in our DFT code, 7 runs (95 atoms): 55 to 178 s each on 8 vCPUs (AMD EPYC, Intel Xeon).", "one route's r²SCAN+rVV10 relaxations and elastic bands in our DFT code, with starts and steps from PET-MAD, 4 runs (95 atoms): 1,221 to 2,017 s each on 8 vCPUs (AMD EPYC, Intel Xeon).", "a search for paths with PET-MAD, and its r²SCAN+rVV10 saddles in our DFT code, 2 runs (95 atoms): 1,568 to 2,165 s each on 16 vCPUs (Intel Xeon).", "r²SCAN+rVV10 single points in our DFT code, with a search for lower electronic states and Bader charges (95 atoms): 2,412 s on 8 vCPUs (Intel Xeon).", "the phases, bands and saddle relaxed again in r²SCAN, in our DFT code, with steps from PET-MAD (95 atoms): 2,201 s on 8 vCPUs (AMD EPYC).", "tighter r²SCAN relaxations of the phases in our DFT code (95 atoms): 319 s on 8 vCPUs (AMD EPYC).", "r²SCAN single points in our DFT code, with a search for lower electronic states (95 atoms): 3,277 s on 8 vCPUs (Intel Xeon).", "the phases, bands and saddle relaxed again in PBEsol, in our DFT code, with steps from PET-MAD (95 atoms): 4,035 s on 8 vCPUs (Intel Xeon).", "tighter PBEsol relaxations of the phases in our DFT code (95 atoms): 361 s on 8 vCPUs (Intel Xeon).", "PBEsol single points in our DFT code, with a search for lower electronic states (95 atoms): 691 s on 8 vCPUs (Intel Xeon).", "the phases, bands and saddle relaxed again in LDA, in our DFT code, with steps from PET-MAD (95 atoms): 3,045 s on 8 vCPUs (Intel Xeon).", "tighter LDA relaxations of the phases in our DFT code (95 atoms): 177 s on 8 vCPUs (Intel Xeon).", "LDA single points in our DFT code, with a search for lower electronic states (95 atoms): 174 s on 8 vCPUs (AMD EPYC).", "HSE06 single points in our DFT code, with a search for lower electronic states (95 atoms): 4,106 s on 16 vCPUs (AMD EPYC).", "r²SCAN+rVV10 single points in our DFT code, with a search for lower electronic states and Berry phases (95 atoms): 2,824 s on 8 vCPUs (AMD EPYC).", "r²SCAN single points in our DFT code, with a search for lower electronic states and Berry phases (95 atoms): 3,568 s on 8 vCPUs (Intel Xeon).", "PBEsol single points in our DFT code, with a search for lower electronic states and Berry phases (95 atoms): 920 s on 8 vCPUs (Intel Xeon).", "LDA single points in our DFT code, with a search for lower electronic states and Berry phases (95 atoms): 1,153 s on 8 vCPUs (Intel Xeon)."]}